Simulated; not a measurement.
{"formula": "KSc5Po8", "space_group": "C2/m", "property": "electric field gradients and quadrupole couplings", "method": {"name": "r²SCAN+rVV10", "program": "dft", "known_error": "In our tests on 74 crystals, 83 quadrupole couplings of various elements lay typically 10% from the measured ones, and within 25% four times in five, though small ones can be far off."}, "notes": ["The gradients are for atoms at rest. Vzz is the tensor's principal value of largest size. A coupling is the size of eQVzz/h, for the isotope's tabulated quadrupole moment Q (Stone, IAEA, INDC(NDS)-0833, 2021). A site's number counts its element's sites in the structure's order.", "Spin–orbit coupling is left out, which can move the gradients at and beside Po. In our tests it moved some heavy elements' by next to nothing, and Bi's in Bi₂Se₃ by over half.", "The remaining notes are on the crystal's structure and ground state.", "Nearly all the compounds of Po from which the hull is built are copies of like elements' compounds, so a missing competing phase is likelier than usual.", "Without spin–orbit coupling, the gap in r²SCAN+rVV10 of a compound of Pb, Bi or Po can be far wider than the real one, as it is in PbTe and Bi₂Te₃.", "With spin–orbit coupling a gap in r²SCAN+rVV10 is usually too narrow, so it needn't be nearer the real one than the gap without."], "caution": "Some of these results are doubtful; see the notes after them.", "structure": {"cell": {"a": 21.873, "b": 4.242, "c": 10.416, "beta": 104.37}, "sites": [["K", "2a", 0, 0, 0], ["Sc", "2d", 0, 0.5, 0.5], ["Sc", "4i", 0.1541, 0, 0.4792], ["Sc", "4i", 0.2059, 0, 0.8457], ["Po", "4i", 0.0738, 0, 0.6717], ["Po", "4i", 0.2611, 0, 0.3411], ["Po", "4i", 0.3379, 0, -0.0005], ["Po", "4i", 0.4166, 0, 0.692]], "relaxed_in": "r²SCAN+rVV10", "starting_structure": "a guess, made by putting other elements into another crystal's structure, with its cell estimated from like compounds, by learned potentials and a fit to DFT's volumes"}, "values": {"sites": {"K": {"Vzz_1e21_V_per_m2": 0.83, "asymmetry": 0.98, "isotope": "39K", "quadrupole_coupling_size_MHz": 1.22, "highest_NQR_line_MHz": 0.698}, "Sc1": {"Vzz_1e21_V_per_m2": -1.1, "asymmetry": 0.56, "Vzz_axis": "along c", "isotope": "45Sc", "quadrupole_coupling_size_MHz": 5.86, "highest_NQR_line_MHz": 1.21}, "Sc2": {"Vzz_1e21_V_per_m2": -0.75, "asymmetry": 0.21, "Vzz_axis": "at 57° to its shortest bond (to Po)", "isotope": "45Sc", "quadrupole_coupling_size_MHz": 4.0, "highest_NQR_line_MHz": 0.853}, "Sc3": {"Vzz_1e21_V_per_m2": -0.79, "asymmetry": 0.39, "Vzz_axis": "at 20° to its shortest bond (to Po)", "isotope": "45Sc", "quadrupole_coupling_size_MHz": 4.18, "highest_NQR_line_MHz": 0.882}, "Po1": {"Vzz_1e21_V_per_m2": 9.9, "asymmetry": 0.81}, "Po2": {"Vzz_1e21_V_per_m2": 14.7, "asymmetry": 0.67}, "Po3": {"Vzz_1e21_V_per_m2": 6.53, "asymmetry": 0.16}, "Po4": {"Vzz_1e21_V_per_m2": 10.1, "asymmetry": 0.22}}}, "ground_state": {"method": "r²SCAN+rVV10", "program": "dft", "energy_above_hull_meV_per_atom": 2, "magnetic_order": "none"}, "notes_on_the_results": {"notes": ["We haven't compared a gradient at Po1, Po2, Po3 and Po4 with measurement, so the known error doesn't cover it.", "Where the asymmetry is near 1, Vzz's sign and axis say little.", "The remaining notes are on the crystal's structure and ground state.", "Spin–orbit coupling takes the ground state's density of states at the Fermi level from 0.00 to 0.14 per eV per atom."]}, "run_times": {"this_property": ["r²SCAN+rVV10 single point with electric field gradients (14 atoms, 96 k-points): 31 s on 16 vCPUs (Intel Xeon)."]}}